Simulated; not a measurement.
{"formula": "Sb4O4(SO4)(OH)2", "space_group": "Pca2_1", "property": "point defect", "of": {"defect": "Sb vacancy", "site": ["Sb", "4a", 0.1032, 0.4124, 0.1586]}, "method": {"name": "r²SCAN supercell at one k-point, searched from several starting structures in PBEsol, corrected for its size, and set against HSE06's band edges", "program": "VASP 6.6.1, with our DFT code for the band edges and the permittivity, and pydefect 0.10.1 for the correction", "known_error": "This sort of defect wasn't checked systematically, but donors' levels deeper than 0.1 eV were 0.4 eV from measured ones on average, and anion vacancies' 0.6 eV, and localised holes were up to 0.8 eV too deep; formation energies were 0.5 eV off for Schottky and Frenkel pairs, nearly all in halides, and a like calculation of neutral oxygen vacancies was 0.8 eV off."}, "notes": ["At the higher charges, the vacancy's holes can bond the anions around it in many ways. So further starting structures brought those anions together, or moved one towards the empty site. The most promising new structures, if any, were also relaxed in r²SCAN, and count where it finds them clearly lower. A still lower one isn't ruled out.", "The remaining notes are on the crystal's structure and ground state.", "The gap in r²SCAN is typically 20 to 30% too narrow, by our tests."], "caution": "Some of these results are doubtful; see the notes after them.", "structure": {"cell": {"a": 5.803, "b": 11.308, "c": 15.024}, "sites": [["Sb", "4a", 0.0209, 0.1382, 0], ["Sb", "4a", 0.0529, 0.3586, 0.4839], ["Sb", "4a", 0.1032, 0.4124, 0.1586], ["Sb", "4a", 0.1545, 0.0928, 0.3188], ["O", "4a", 0.0383, 0.2916, 0.7703], ["O", "4a", 0.0717, 0.0104, 0.8844], ["O", "4a", 0.1165, 0.4905, 0.5859], ["O", "4a", 0.1543, 0.8879, 0.2201], ["O", "4a", 0.1477, 0.7515, 0.8176], ["O", "4a", 0.1847, 0.294, 0.0668], ["O", "4a", 0.2044, 0.1922, 0.428], ["O", "4a", 0.2233, 0.0369, 0.0714], ["O", "4a", 0.2193, 0.4475, 0.9134], ["O", "4a", 0.2268, 0.698, 0.6635], ["H", "4a", 0.1382, -0.0154, 0.111], ["H", "4a", 0.1408, 0.3976, 0.8702], ["S", "4a", 0.1818, 0.7623, 0.244]], "relaxed_in": "r²SCAN", "starting_structure": "a measured one from the Crystallography Open Database"}, "values": {"host_band_gap_eV": 4.65, "stable_charges": null, "transition_levels": [{"charges": "-1/-2", "above_valence_band_eV": null, "below_conduction_band_eV": null}, {"charges": "-2/-3", "above_valence_band_eV": 1.62, "below_conduction_band_eV": 3.03, "kind": "hole localised at the defect"}], "formation_energy_with_fermi_level_at_valence_band_top_eV": {"+1": 1.94, "-1": null, "-2": 6.22, "-3": 7.84}, "formation_energy_with_fermi_level_in_mid_gap_eV": 0.87, "growth_for_these_energies": {"chemical_potentials_from_elements_at_0_K_eV": {"Sb": -0.95}, "in_equilibrium_with": ["solid SbO₂ from the Materials Project", "solid Sb₂O₂(SO₄) (structure by analogy)", "solid Sb(SO₄)(OH)·H₂O from the Materials Project"]}, "opposite_growth": {"chemical_potentials_from_elements_at_0_K_eV": {"Sb": -0.94}, "in_equilibrium_with": ["solid SbO₂ from the Materials Project", "solid Sb₆O₇(SO₄)₂ from the Materials Project", "solid Sb₂O₂(SO₄) (structure by analogy)"], "adds_to_formation_energy_eV": 0.01}, "unpaired_electrons": {"-2": 1, "-3": 0}}, "ground_state": {"method": "r²SCAN", "program": "our DFT code", "energy_above_hull_meV_per_atom": 0, "magnetic_order": "none"}, "notes_on_the_results": {"notes": ["Charges from +3 to −3 were calculated, in a supercell of 136 atoms whose images lie 11.6 Å apart. There, at one mean-value k-point, away from Γ, VASP relaxed 45 defect structures with PBEsol, and then, with r²SCAN, the best at each charge that the defect held. A relaxation stops, often at its first step in the second functional, once it is predicted to gain under 4 meV more in the first or 8 meV in the second, and that gain is counted. One that runs out of steps may have up to 50 meV left. The size correction (after Kumagai and Oba) uses a static permittivity of 13 to 26 by axis. Of three sites it is on the one that is lowest at a charge of −3, by 0.54 and 0.71 eV in PBEsol. Its other charges were started only there, and on another site its levels may differ. Of the four sites that Sb has, only three were calculated.", "Aligned by the mean electrostatic potential, HSE06's valence-band top lies 0.46 eV below r²SCAN's, and its conduction-band bottom 0.30 eV above r²SCAN's, whose gap is 3.89 eV with the supercell's settings. These values leave out spin–orbit coupling, which narrows the ground state's gap by 0.04 eV. Unless it is said below, a deep level stays put while those edges move, so its depth changes by that edge's shift.", "At the level (−2/−3) the hole is localised on and around one Sb (one with 4 O neighbours). Its energy is taken from the orbital that it empties, in the distorted cell with that orbital filled, since r²SCAN would spread it out, and moves with the valence-band top from r²SCAN to HSE06. In our tests holes that spread this far over their neighbours came out 0.2 to 0.3 eV too deep in a cell of the usual size.", "At a charge of −3, its 4 nearest O (at first 1.98 to 2.29 Å away) move by up to 0.6 Å outwards, and one O and one Sb have formed a bond of 2.21 Å. At a charge of +1, one Sb atom nearby moves 2.7 Å, to lie between two empty sites, and then has 4 O at 2.01 to 2.22 Å, while one other Sb atom moves 1.5 Å, and 6 atoms have between them formed 4 O–Sb bonds of 1.90 to 2.22 Å. At a charge of −2 the defect has the localised hole. 36% of its orbital is on one Sb, with 51% in all on four O nearby. The Sb's 4 bonds to O, of 1.96 to 2.38 Å, shorten by between 0.04 and 0.15 Å. The Sb moves 0.26 Å relative to those neighbours. Another bond of 2.21 Å, between one O and one Sb, lengthens by 0.39 Å.", "By these energies the crystal can't form from H₂ and O₂ at 1000 K and 1 bar (−0.71 eV for H and −1.10 eV for O), so the growth that needs the least of those gases is taken, whether or not it is the best.", "The following capture's numbers are only for information, and aren't settled, since the carrier is loosely trapped, and in GaN such a one's emission came out 0.8 eV too low. At a charge of −2 the defect can capture an electron from the conduction-band bottom, which frees 3.03 eV. The atoms then move, by 7.2 amu^½ Å in mass-weighted distance, and give 1.19 eV to phonons, so the emission peaks at 1.84 eV. Of that relaxation, 0.33 eV is the correction for the cell's size, mostly for the ions' polarisation beyond it. The motion and its forces are only those within the cell. By the forces that set off that motion, the phonons' mean energy is 63 meV, and so the Huang–Rhys factor is 19. That makes the band 0.65 eV wide at half its height in the cold, and 0.70 eV at 300 K. The two states' parabolas cross 0.71 eV up, which is the classical barrier to capture without light. Any error in HSE06's gap passes into these energies.", "These further numbers aren't settled. States at a charge of 0 and −1 aren't counted, since this method can't put a further, loosely held hole on the same footing as the trapped first one. If they are counted, then by r²SCAN's own states, at +3, +2, +1, 0, −1, −2 and −3, without the trapped one, the metastable (−1/−2) lies 0.75 eV above the valence-band top, (+1/−3) lies 1.48 eV above the valence-band top and the metastable (0/−1) lies 1.90 eV above the valence-band top.", "By this method a hole also traps itself in the perfect crystal, by 0.54 eV, so no more than the rest of its depth binds it to the defect. Whether a charge more positive than −1 is stable isn't known, since that turns on an energy that this method can't give.", "These numbers aren't settled, and are only for information. The charges that came out stable are +1, −2 and −3. With the Fermi level at the valence-band top, the formation energy came out at 5.97 eV or less at a charge of −1. A bound isn't a run's energy, but that of the next charge with a weakly bound carrier added. Counted from the valence-band top, the runs put the level (+1/−2) at 1.43 eV.", "With the Fermi level less than 2.03 eV below the conduction-band bottom its energy is below zero, so it would form until it had pushed the Fermi level back.", "Only the nearest neighbours are listed, so longer bonds may be left out. HSE06 often makes so wide a gap too narrow, by a few tenths of an eV or, in the widest, by over 2 eV, so levels may lie further from one edge or both than is given, and one just inside the true gap may be missed. The edges' error also passes into the formation energies of charged states, and of those with a shallow or localised carrier."]}, "run_times": {"this_property": ["Our DFT code, HSE06 single point (68 atoms, 6 k-points): 3.9 min on 32 vCPUs (AMD EPYC).", "Our DFT code, r²SCAN single point with band energies (68 atoms, 30 k-points, bands at 4 k-points): 46 s on 16 vCPUs (AMD EPYC).", "Our DFT code, r²SCAN DFPT Γ-point phonons, permittivity and Born charges with their ground state (68 atoms, 8 k-points, further k-points of its own for the field's response): 6.5 min on 16 vCPUs (AMD EPYC).", "pydefect, finite-size charge corrections, 64 runs: 2 to 13 s each on 4 vCPUs, summing to 3.6 min.", "Its runs, timed or not, include those on the perfect crystal, and any on an element, but not those behind its hull of competing phases."]}}